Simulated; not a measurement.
{"formula": "K2TlNpS4", "space_group": "P2/m", "property": "effective masses", "method": {"name": "r²SCAN+rVV10 without spin–orbit coupling or phonons, as the bare bands' conductivity masses, averaged over each edge's carriers at 300 K", "program": "The DFT code and BoltzTraP2 26.3.1", "known_error": "We have no test on magnets or on bands as narrow as its electrons', whose masses depend strongly on the functional, and whose real carriers often hop as small polarons."}, "notes": ["A carrier's mass is the harmonic mean over directions.", "The distance to the next band is the least at one k-point, among the states within 0.1 eV of the edge.", "The moments are held in their order, which a real crystal may have lost at 300 K. Another order, even of nearly the same energy, can halve or double a heavy mass.", "Values are capped at 50 mₑ. A heavier mass is only rough, and the interpolation's noise can make it far too light.", "In reality an actinide's 5f bands are much changed by spin–orbit coupling and by correlation, which are left out, so the figures for any edge that is made of them are only a rough guide.", "The remaining notes are on the crystal's structure and ground state.", "A partly filled 5f shell has several states in r²SCAN, and a calculation can end in one that is up to 0.1 eV per atom above the lowest, with another gap and another ranking of the magnetic orders.", "The ground state's moments on neptunium are the spins alone, without the orbital moments that spin–orbit coupling brings. The real moments on neptunium, and their order, may be quite different, or they may vanish.", "r²SCAN puts the filled 5f levels of neptunium too high and the empty ones too low, so the real gap may be much wider than r²SCAN's.", "r²SCAN+rVV10 can choose the wrong magnetic order, or give one to a crystal that really has none."], "caution": "Some of these results are doubtful; see the notes after them.", "values": {"electron_mass_mₑ": 4.4, "electron_masses_by_direction_mₑ": {"along b": 1.5, "at 2° from [10−1]": "over 50", "at 2° from [101]": "over 50"}, "electron_density_of_states_mass_mₑ": 6.1, "effective_density_of_conduction_states_at_300_K_per_cm3": 3.8e+20, "distance_to_the_next_conduction_band_of_its_spin_eV": 0.17, "hole_mass_mₑ": 1.4, "hole_masses_by_direction_mₑ": {"at 2° from c": 0.62, "along b": 2.2, "at 2° from the normal to the bc plane": 23}, "hole_density_of_states_mass_mₑ": 2.5, "effective_density_of_valence_states_at_300_K_per_cm3": 1e+20, "distance_to_the_next_valence_band_of_its_spin_eV": 0.07}, "structure": {"cell": {"a": 7.484, "b": 4.121, "c": 7.486, "beta": 108.42}, "sites": [["K", "1a", 0, 0, 0], ["K", "1f", 0, 0.5, 0.5], ["Tl", "1e", 0.5, 0.5, 0], ["Np", "1g", 0.5, 0, 0.5], ["S", "2m", 0.2967, 0, 0.7168], ["S", "2n", 0.2945, 0.5, 0.2904]], "relaxed_in": "r²SCAN+rVV10", "starting_structure": "a calculated one from the Alexandria database"}, "ground_state": {"method": "r²SCAN+rVV10", "program": "dft", "energy_above_hull_meV_per_atom": 76, "magnetic_order": "antiferromagnetic"}, "notes_on_the_results": {"notes": ["Electrons: 1.52 mₑ along b, 85 at 2° from [10−1] and 160 at 2° from [101], with a harmonic mean of 4.45. Their density-of-states mass, with all bands and valleys, is 6.13 mₑ. At the edge's own wavevector, the next band of its spin lies 0.50 eV higher. Among the states within 0.1 eV of the edge, that vertical distance falls to about 0.17 eV.", "HSE06 leaves no gap, so the real crystal may be a semimetal without these band edges.", "The magnetic cell is twice as large as the crystal's primitive cell. That folds the bands, so the next band can be the same one, brought from another wavevector."]}, "run_times": {"this_property": ["r²SCAN+rVV10 single point with band energies, 5 runs (16 atoms, 100 k-points, spin-polarised): from 49 s (bands at 276 k-points) to 2.6 min (bands at 320 k-points) on 16 vCPUs, summing to 6.3 min.", "BoltzTraP2, band interpolation and Boltzmann transport (16 atoms, 10 bands, 533 irreducible k-points): 4 s on 4 vCPUs (AMD EPYC).", "Together these used 1.7 vCPU-hours."]}}